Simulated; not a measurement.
{"film": "amorphous SiBCN with 8% H", "guest": "Ge", "charge": "0", "method": "Plane-wave PAW DFT in our DFT code, at Γ, in fixed periodic cells with one added atom of the guest. Many starts were proposed by a learned potential, and r²SCAN found every structure here, with a cutoff of 330 eV, coarse grids and a held total spin. Energies are single points at those structures, with a free spin and the program's search for lower electronic states, in r²SCAN, r²SCAN+rVV10 and PBEsol at 570 eV, and in HSE06 and DD-PBE0 at 510 eV. (The cutoffs are smooth, and the program's warnings quote their upper ends, 10% higher.) Another method may prefer another site, spin or path than r²SCAN's. DD-PBE0 is PBE0 with 1/ε∞ of exact exchange, here 0.27. A full shell with a wide gap was tested for a magnetic state only in r²SCAN. There is no spin–orbit coupling, and no thermal or zero-point term. A cell's highest filled and lowest empty Kohn–Sham levels are given where they lie at the guest, shifted for its images, which can put them outside the gap.", "cells": "The film is modelled by 5 periodic cells, with no surface, which were chosen from 12 for a low energy and a wide gap. Each was built from chosen groups, with no dangling bond, by Wooten, Winer and Weaire's bond switching on our own rough springs, at a chosen 2.3 g/cm³, so its chemistry is assumed, and a deposited film has more defects. The learned potential PET-MAD-S 1.6 then relaxed each, with or without a brief anneal, and kept whichever of 20 or more local disturbances lowered it, and r²SCAN+rVV10 relaxed it to zero stress. This record uses 3 of them. Once relaxed, the first has a threefold Si, a twofold B and two threefold C, and the second a twofold N.", "check_against_measurements": "This film and charge haven't been checked. In the method's main check, which it missed, singly charged ions' barriers in SiO₂ and As₂Se₃ were about a quarter too low. Six looser comparisons were from 56% too low to 31% too high, and four disputed or doubtful measurements were missed by factors of 2 to 9.", "known_errors": "Cells' barriers scatter by a median 21% of their mean. A missed chain leaves a barrier too high, and a missed site too low. Searched twice as hard from another seed, 11 barriers under 2.8 eV moved by a mean of 7% (37% at worst). Higher ones are usually too high: 11 moved by a mean of 12% (39% at worst), mostly downwards. The RPA, at r²SCAN's structures, differed from 113 full shells' barriers by a mean of 4%, and VASP's r²SCAN from 14 barriers by 1%. In cells four times as large, 9 barriers at charge +1 moved by a mean of 1.4%, and 3 other saddles weren't found again. Real films have rarer and deeper traps, and other defects, than a few small cells do.", "film_alone": {"atoms_in_a_cell": {"Si": 28, "B": 24, "N": 54, "C": 8, "H": 10}, "density_g_per_cm3": 2.4, "r²SCAN_permittivity_at_Γ_as_a_median_of_three_cells": {"static": 6.78, "optical": 3.76}, "gap_at_Γ_eV": {"r²SCAN": 2.57, "r²SCAN+rVV10": 2.55, "PBEsol": 2.1, "HSE06": 3.32, "DD-PBE0": 4.23}, "flaws_summed_over_these_cells": {"Si with 3 bonds": 1, "Si with 5 bonds": 1, "B with 2 bonds": 1, "N with 4 bonds": 4, "C with 3 bonds": 2, "N with 2 bonds": 1, "B with 4 bonds": 2}}, "definitions": "A cell's barrier is the highest top on the lowest chain of hops found that takes the guest from its lowest site to a site at least 10 Å away, and counts from the lowest site. The search, in r²SCAN, pulled the guest from the low sites in many directions, ran elastic bands between some of them, converged the saddles that mattered, and relaxed to both sides of each. The other methods were run only at the first site and r²SCAN's one or two highest tops, so they can miss their own highest. It's that atom's own barrier, with no field and no other defect. The charge is the whole cell's, and the barrier has no correction for its images. The film's strain energy is that of its atoms as they stand, with the guest taken away, over the untouched film. Its lasting change compares the last site with the first, each emptied and relaxed. Two of the film's atoms count as bonded up to 0.33 Å over their covalent radii's sum, unless both are Si, Ge, B or P and they share two or more N, O or C neighbours. A bond is listed as broken or made only if their distance also changes by over 0.5 Å, and a metal's contacts with metals, Si or Ge aren't listed.", "this_charge's_mean_energy_over_the_stablest_at_mid-gap_eV": {"r²SCAN": 0.0, "HSE06": 0.0}, "mean_barrier_eV": {"r²SCAN": 2.99, "r²SCAN+rVV10": 3.0, "PBEsol": 2.65, "HSE06": 2.94, "DD-PBE0": 2.96}, "methods_spread_percent_of_r²SCAN's": 12, "methods_agree_on_the_cells'_order": true, "rates": {"about": "log₁₀ of the rate a second of such a move, from each method's mean barrier, with an assumed prefactor of 10¹³ a second, no field, and the film and the charge unchanged. An error of 0.2 eV is 1.5 powers of ten at 400 °C.", "100 °C": {"r²SCAN": -27.4, "r²SCAN+rVV10": -27.5, "PBEsol": -22.8, "HSE06": -26.7, "DD-PBE0": -27.0, "r²SCAN's_slowest_and_fastest_cells": [-30.3, -24.5]}, "400 °C": {"r²SCAN": -9.4, "r²SCAN+rVV10": -9.5, "PBEsol": -6.8, "HSE06": -9.0, "DD-PBE0": -9.2, "r²SCAN's_slowest_and_fastest_cells": [-11.0, -7.8]}}, "by_cell": {"cell 1": {"search": "4 paths that a learned potential proposed, 1213 pulls (440 of them drawing together atoms of the film that had lost a bond) and 16 bands met 380 sites and 87 converged saddles, in 57,326 force calls, of which the last 14,507 gained little or nothing.", "barrier_eV": {"r²SCAN": 2.98, "r²SCAN+rVV10": 3.0, "PBEsol": 2.76, "HSE06": 2.89, "DD-PBE0": 2.88}, "r²SCAN": {"lowest_site": {"film's_bonds_changed": {"broken": {"Si–N": 6, "Si–C": 2, "B–C": 1}, "made": {"Si–N": 3, "Si–C": 2, "Si–Si": 2, "B–N": 2, "C–N": 1}}, "neighbours_Å": "N 2.00, N 2.14, N 2.22", "guest's_Bader_charge_e": 1.09, "cell's_moment_μB": 0, "film's_strain_energy_eV": 0.95, "atoms_within_3.6_Å_of_the_guest_xyz": "N -1.23 -1.24 -0.99; N -1.77 -0.01 1.21; N 0.97 -1.52 1.28; B -2.15 1.18 0.40; H -0.77 -2.03 -1.44; B -1.87 -0.22 -1.88; B 1.07 -0.49 2.41; C -2.40 0.95 -1.10; Si -2.51 -1.84 0.24; N 3.15 -0.30 0.07; Si 2.52 -1.89 0.47; N 2.14 0.34 2.51; Si -1.53 0.25 2.96; N -0.09 -0.51 3.36; Si 0.05 -2.94 1.75; N -2.11 2.49 1.09; N -1.46 -2.98 0.99"}, "highest_top": {"distance_from_the_lowest_site_Å": 5.9, "film's_bonds_changed_since_then": {"broken": {"Si–N": 1, "B–N": 1}, "made": {"B–N": 1, "B–C": 1}}, "neighbours_Å": "N 1.92, N 2.23", "guest's_Bader_charge_e": 1.13, "cell's_moment_μB": 0, "lowest_empty_level": {"over_the_film's_valence_edge_eV": 1.25, "share_on_the_guest": 0.58}, "film's_strain_energy_eV": 2.2, "atoms_within_3.6_Å_of_the_guest_xyz": "N -1.88 0.01 0.38; N 1.54 1.37 0.85; H 1.70 -0.50 -2.03; Si -2.17 -1.57 -0.37; N -1.39 -1.43 -1.89; H -1.25 2.35 1.01; B -2.41 0.05 1.75; Si 2.70 1.13 -0.57; N -1.29 -2.72 0.53; N 2.60 -0.26 -1.64; N -0.64 3.08 0.66; B -1.79 -0.44 -2.83; N -1.91 -0.95 2.63; N 1.11 -0.25 3.21; Si 0.93 3.02 1.29; Si 1.94 1.16 2.66; H 1.48 -1.16 2.96"}, "hops": [{"top_eV": 2.43, "neighbours_at_the_top_Å": "N 1.83, N 2.43", "next_site_eV": 0.58, "neighbours_there_Å": "N 1.98, N 2.18, C 2.37", "guest_moves_Å": 3.4, "film's_largest_move_Å": 1.6, "lesser_sites_passed": 1}, {"top_eV": 2.29, "neighbours_at_the_top_Å": "N 2.03, N 2.04, N 2.38", "next_site_eV": 1.82, "neighbours_there_Å": "N 1.92, N 2.11, N 2.46", "guest_moves_Å": 2.1, "film's_largest_move_Å": 2.0, "lesser_sites_passed": 2}, {"top_eV": 2.98, "neighbours_at_the_top_Å": "N 1.92, N 2.23", "next_site_eV": 0.35, "neighbours_there_Å": "N 1.88, N 2.04", "guest_moves_Å": 5.5, "film's_largest_move_Å": 1.0, "lesser_sites_passed": 3}, {"top_eV": 1.91, "neighbours_at_the_top_Å": "N 1.83", "next_site_eV": 1.33, "neighbours_there_Å": "N 2.05, N 2.10, N 2.30", "guest_moves_Å": 3.1, "film's_largest_move_Å": 0.8}], "film's_bonds_changed_at_the_end": {"broken": {"Si–N": 1}, "made": {"B–N": 1, "B–C": 1}}, "lasting_change_in_the_film_eV": 0.71}}, "cell 2": {"search": "15 paths that a learned potential proposed, 658 pulls (228 of them drawing together atoms of the film that had lost a bond) and 20 bands met 220 sites and 70 converged saddles, in 29,422 force calls, of which the last 7,412 gained little or nothing.", "barrier_eV": {"r²SCAN": 3.2, "r²SCAN+rVV10": 3.19, "PBEsol": 2.8, "HSE06": 3.28, "DD-PBE0": 3.33}, "r²SCAN": {"lowest_site": {"film's_bonds_changed": {"broken": {"Si–N": 8, "B–C": 2, "B–N": 4, "N–H": 1}, "made": {"Si–N": 7, "Si–B": 1, "B–N": 6, "N–H": 1}}, "neighbours_Å": "N 1.95, C 1.98", "guest's_Bader_charge_e": 0.95, "cell's_moment_μB": 0, "lowest_empty_level": {"over_the_film's_valence_edge_eV": 2.16, "share_on_the_guest": 0.39}, "film's_strain_energy_eV": -2.92, "atoms_within_3.6_Å_of_the_guest_xyz": "N 1.30 0.08 1.46; C -1.14 -0.72 1.45; B 2.24 -0.86 1.00; Si 0.18 -0.45 2.67; N 2.00 -2.18 0.41; B -2.60 -0.19 1.52; Si -1.62 -2.45 1.09; H 2.54 0.73 -2.05; B 0.94 -3.20 0.56; N -0.20 3.36 -0.51; N -2.97 0.74 -1.72; B 1.15 3.34 -0.25"}, "highest_top": {"distance_from_the_lowest_site_Å": 4.2, "film's_bonds_changed_since_then": {"broken": {"B–N": 1}, "made": {"Si–N": 1, "Si–C": 1}}, "neighbours_Å": "N 2.20, N 2.29", "guest's_Bader_charge_e": 1.13, "cell's_moment_μB": 0, "lowest_empty_level": {"over_the_film's_valence_edge_eV": 1.54, "share_on_the_guest": 0.57}, "film's_strain_energy_eV": -0.01, "atoms_within_3.6_Å_of_the_guest_xyz": "N 0.29 -2.05 -0.72; H -0.81 2.09 0.39; N -1.84 -0.58 1.25; H -0.62 -2.09 -1.20; N -0.35 1.94 -1.69; N -0.74 2.12 1.42; Si -1.62 0.86 2.30; N 0.55 -0.57 -2.86; Si 1.40 -1.78 -2.05; H 2.95 -0.81 -0.48; Si -0.98 -2.05 2.28; Si 0.28 1.14 -3.01; N 2.89 -1.21 -1.41; N 0.69 -1.97 2.72"}, "hops": [{"top_eV": 3.2, "neighbours_at_the_top_Å": "N 2.20, N 2.29", "next_site_eV": 1.55, "neighbours_there_Å": "N 1.91, N 2.10, N 2.40", "guest_moves_Å": 3.8, "film's_largest_move_Å": 1.4, "lesser_sites_passed": 1}, {"top_eV": 2.67, "neighbours_at_the_top_Å": "N 1.93", "next_site_eV": 1.67, "neighbours_there_Å": "N 2.02, N 2.11, N 2.25", "guest_moves_Å": 4.6, "film's_largest_move_Å": 1.3, "lesser_sites_passed": 1}, {"top_eV": 2.3, "neighbours_at_the_top_Å": "N 2.16, N 2.17, N 2.31", "next_site_eV": 0.04, "neighbours_there_Å": "N 1.99, N 2.00", "guest_moves_Å": 3.5, "film's_largest_move_Å": 1.0, "lesser_sites_passed": 1}, {"top_eV": 2.46, "neighbours_at_the_top_Å": "N 1.91", "next_site_eV": 1.73, "neighbours_there_Å": "N 1.94, N 2.13", "guest_moves_Å": 1.3, "film's_largest_move_Å": 1.2}, {"top_eV": 2.91, "neighbours_at_the_top_Å": "N 1.95, N 2.01", "next_site_eV": 2.16, "neighbours_there_Å": "N 1.92, N 2.08, N 2.45", "guest_moves_Å": 3.4, "film's_largest_move_Å": 1.9, "lesser_sites_passed": 1}], "film's_bonds_changed_at_the_end": {"broken": {"B–N": 1}, "made": {"Si–N": 1, "B–N": 1}}, "lasting_change_in_the_film_eV": 1.25}}, "cell 3": {"search": "5 paths that a learned potential proposed, 571 pulls (106 of them drawing together atoms of the film that had lost a bond) and 22 bands met 153 sites and 44 converged saddles, in 19,118 force calls, of which the last 7,203 gained little or nothing. It had gone on from a lower site that was found after it first ended.", "barrier_eV": {"r²SCAN": 2.78, "r²SCAN+rVV10": 2.8, "PBEsol": 2.39, "HSE06": 2.64, "DD-PBE0": 2.68}, "r²SCAN": {"lowest_site": {"film's_bonds_changed": {"broken": {"Si–N": 1, "N–H": 1}, "made": {"Si–H": 1}}, "neighbours_Å": "N 1.91, N 2.21", "guest's_Bader_charge_e": 1.16, "cell's_moment_μB": 0, "film's_strain_energy_eV": 3.74, "atoms_within_3.6_Å_of_the_guest_xyz": "N 1.38 1.23 0.49; N -1.39 0.08 1.72; H -1.04 -0.77 2.16; N 2.35 -1.31 0.30; N -2.66 -1.08 -0.46; Si 2.88 0.47 0.12; B -2.81 -0.46 1.03; B -2.00 -2.27 -0.84; N -1.20 -2.96 0.17; Si 1.22 2.65 1.43; H -2.01 2.61 0.53; B 2.09 -2.36 1.37; Si -1.06 1.42 2.96; N -0.39 2.74 2.13"}, "highest_top": {"distance_from_the_lowest_site_Å": 8.7, "film's_bonds_changed_since_then": {"broken": {"Si–H": 1}, "made": {"Si–N": 1, "N–H": 1}}, "neighbours_Å": "B 2.19, N 2.31, N 2.40", "guest's_Bader_charge_e": 0.51, "cell's_moment_μB": 0, "highest_filled_level": {"over_the_film's_valence_edge_eV": 0.83, "share_on_the_guest": 0.3}, "film's_strain_energy_eV": 1.48, "atoms_within_3.6_Å_of_the_guest_xyz": "B 0.48 -1.95 0.85; N -2.01 0.54 1.00; H 1.82 1.25 0.73; H 2.37 -0.11 -0.28; N 0.36 -1.10 2.10; N 2.16 -0.52 -1.19; H -2.39 1.14 0.27; Si -2.75 -1.03 0.93; B 0.20 -0.09 3.10; N 1.94 -2.34 0.68; N 2.85 1.27 0.66; B -1.89 1.17 2.34; N -1.18 -1.52 -2.62; N -0.31 -3.22 0.65; Si 2.32 -2.21 -0.92; N -3.05 -1.29 -0.74; N -1.12 0.47 3.33"}, "hops": [{"top_eV": 2.42, "neighbours_at_the_top_Å": "H 1.55, N 1.99, B 2.48", "next_site_eV": 1.89, "neighbours_there_Å": "H 1.53, N 1.98, N 2.12, B 2.13", "guest_moves_Å": 2.3, "film's_largest_move_Å": 4.7, "lesser_sites_passed": 2}, {"top_eV": 2.63, "neighbours_at_the_top_Å": "H 1.75, N 2.01, B 2.19, N 2.48", "next_site_eV": 1.38, "neighbours_there_Å": "B 2.15, N 2.18, N 2.36", "guest_moves_Å": 0.3, "film's_largest_move_Å": 2.3}, {"top_eV": 2.51, "neighbours_at_the_top_Å": "B 2.14, C 2.17, N 2.19, B 2.34, N 2.37", "next_site_eV": 0.76, "neighbours_there_Å": "B 2.03, N 2.15, B 2.26, C 2.35", "guest_moves_Å": 4.2, "film's_largest_move_Å": 0.6, "lesser_sites_passed": 3}, {"top_eV": 2.7, "top_is": "a site with next to no barrier beside it", "neighbours_at_the_top_Å": "N 2.13, N 2.25", "next_site_eV": 2.26, "neighbours_there_Å": "N 2.15, N 2.35, B 2.37", "guest_moves_Å": 4.6, "film's_largest_move_Å": 1.0, "lesser_sites_passed": 2}, {"top_eV": 2.78, "neighbours_at_the_top_Å": "B 2.19, N 2.31, N 2.40", "next_site_eV": 1.61, "neighbours_there_Å": "N 1.94, B 2.09, N 2.24", "guest_moves_Å": 2.2, "film's_largest_move_Å": 1.2}, {"top_eV": 2.14, "neighbours_at_the_top_Å": "B 2.12, N 2.33", "next_site_eV": 1.38, "neighbours_there_Å": "B 2.15, N 2.18, N 2.36", "guest_moves_Å": 1.6, "film's_largest_move_Å": 0.6}], "film's_bonds_changed_at_the_end": {"broken": {"Si–H": 1}, "made": {"Si–N": 1, "N–H": 1}}, "lasting_change_in_the_film_eV": -2.54}}}, "doubts": ["Some of these results are doubtful; see the notes after them."], "notes_on_the_results": {"doubts": ["At the lowest site in cell 1, the guest binds to or undoes a flaw of the cell's own (C with 3 bonds, N with 4 bonds, Si with 3 bonds, Si with 5 bonds), which may hold some of the charge, and may be rarer in a real film.", "In cell 1 the guest leaves the film damaged, so a lower way probably exists, which may be a collective one.", "At the lowest site in cell 2, the guest binds to or undoes a flaw of the cell's own (N with 2 bonds), which may hold some of the charge, and may be rarer in a real film.", "In cell 2 the guest leaves the film damaged, so a lower way probably exists, which may be a collective one.", "At the lowest site in cell 3, the guest binds to or undoes a flaw of the cell's own (N with 4 bonds), which may hold some of the charge, and may be rarer in a real film."]}, "run_times": ["further relaxations at one charge, in r²SCAN at the searches' cutoff, in our DFT code, 3 runs (125 atoms): 1,715 to 2,284 s each on 8 vCPUs (Intel Xeon).", "a stretch of the search for hops, in r²SCAN at the searches' cutoff, in our DFT code, 10 runs (125 atoms): 892 to 7,599 s each on 16 vCPUs (AMD EPYC 9755, Intel Xeon, Intel Xeon 6975P-C).", "searches for saddles and their ends with a learned potential, and not DFT, 6 runs (125 atoms): 291 to 539 s each on one shared H100.", "saddles from proposed paths, in r²SCAN at the searches' cutoff, in our DFT code, 2 runs (125 atoms): 4,454 to 11,648 s each on 8 vCPUs (Intel Xeon).", "a stretch of the search for hops, in r²SCAN at the searches' cutoff, in our DFT code, 5 runs (125 atoms): 345 to 4,223 s each on one H100.", "single points in r²SCAN, with the search for lower states, in our DFT code, 12 runs (124 to 125 atoms): 87 to 735 s each on 8 vCPUs (AMD EPYC 9755, Intel Xeon 6975P-C).", "single points in r²SCAN, then r²SCAN+rVV10, then PBEsol, with the search for lower states, in our DFT code, 7 runs (125 atoms): 120 to 223 s each on 8 vCPUs (AMD EPYC, AMD EPYC 9755).", "single points in HSE06, then DD-PBE0, with the search for lower states, in our DFT code, 7 runs (125 atoms): 27 to 30 s each on one H100.", "relaxations of the film with the guest taken out, in r²SCAN at the searches' cutoff, in our DFT code, 4 runs (124 atoms): 243 to 420 s each on 4 vCPUs (AMD EPYC 9755).", "bands that could complete a lower chain, in r²SCAN at the searches' cutoff, in our DFT code, 2 runs (125 atoms): 41 to 48 s each on one H100.", "saddles from proposed paths, in r²SCAN at the searches' cutoff, in our DFT code (125 atoms): 81 s on one H100."]}